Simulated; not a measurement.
{"material": "amorphous Si₅₅H₃₁N₈O₆ at 1.809 g/cm³", "family": "covalent amorphous films", "design": {"base": "Si", "second": "O", "second_percent": 6, "third": "H", "third_percent": 31, "fourth": "N", "fourth_percent": 8, "packing": 80}, "nominal_atomic_percent": {"H": 31.0, "N": 8.0, "O": 6.0, "Si": 55.0}, "method": "One cell of this glass, which learned potentials quenched from the melt and DFT then relaxed. One cell's values scatter about the glass's. Springs hindered gas molecules from forming while it was hot, and O from bonding to C or H. The density is an input. So fast a quench leaves far more dangling bonds than a real film has, and the composition may really crystallise or unmix. VASP then calculated the cells in r²SCAN+rVV10 at one k-point, without spin. A cell counts as relaxed if no force is over 0.15 eV/Å. A learned potential proposes how the ions follow a strain or a field, and directions in which it slides are pinned. That can leave one cell's modulus a fifth too high. The moduli are Voigt's averages, an upper bound. Neighbours are counted within 0.4 Å of the sum of their covalent radii but not across four-membered rings, and their means are over the atoms other than hydrogen. The mean bond length averages each kind of bond's median, and leaves out bonds to hydrogen. The formation energy is from the elements' crystals and molecules, whose runs had their own cutoff and k-meshes, with no correction. The electrons' responses are plain r²SCAN's. The spectrum is of independent electrons on a finer mesh, with the empty bands raised by HSE06's shift. The index is at 633 nm, from ε∞ in a finite field, with that spectrum's dispersion. A defect's absorption can pull a cell's index below √ε∞.", "check_against_measurements": {"summary": "Against measurements on deposited films, at their measured densities, this method's mean error, and its root-mean-square error in a change, were: Young's modulus 15% high and 31% (9 cases, and 4 with no value); index 31% high and 76% (10 cases, and 7 with no value); dielectric constant κ 4% low and 23% (13 cases, and 1 with no value). Over amorphous materials of all sorts, they were 1% high and 2% for 50 bond lengths, and 1% high and 13% for 53 coordination numbers. The index did no better than predicting no change. No formation energy or thermal conductivity was compared.", "properties": {"Young's modulus": {"bar": "missed, with an error in a change of 31%, against a bar of 22% and 143% for predicting no change", "least_change_taken_as_resolved": "37%"}, "dielectric constant κ": {"bar": "missed, with an error in a change of 23%, against a bar of 15% and 40% for predicting no change", "least_change_taken_as_resolved": "27%"}, "mean bond length": {"bar": "missed, with an error in a change of 2.7% among films, against a bar of 2% and 22% for predicting no change", "least_change_taken_as_resolved": "4%"}, "mean coordination number": {"bar": "missed, with an error in a change of 13% (15% among films), against a bar of 10% and 69% for predicting no change", "least_change_taken_as_resolved": "17%"}}, "failed": {"refractive index": "an error in a change of 76%, against a bar of 3.5% and 18% for predicting no change"}}, "caution": "Some of these results are doubtful; see the notes after them.", "atoms_in_the_cell": {"H": 39, "N": 11, "O": 7, "Si": 70}, "density_g_per_cm3": 1.809, "youngs_modulus_gpa": 53.07, "mean_coordination": 3.716, "mean_bond_length_angstrom": 2.171, "formation_energy_ev_per_atom": -0.222, "pressure_gpa": -0.201, "bulk_modulus_gpa": 31.38, "shear_modulus_gpa": 21.783, "hse06_gap_between_levels_at_gamma_ev": 1.016, "failures": ["It gave no response to a field. Its ε∞ was very uneven or far too large, as a level in the gap can make it, and is left out."], "structure_from_the_learned_potential": {"cubic_cell_side_angstrom": 12.775, "positions_angstrom": {"H": [[9.454, 2.957, 7.861], [1.641, 1.72, 12.651], [0.821, 4.127, 2.807], [9.649, 3.67, 4.902], [3.936, 12.118, 2.162], [12.552, 0.47, 2.526], [7.501, 3.279, 1.624], [11.531, 3.86, 2.535], [12.395, 6.775, 11.826], [2.792, 8.09, 1.35], [11.145, 2.037, 9.213], [10.177, 5.854, 3.615], [4.694, 6.799, 0.038], [9.975, 6.612, 8.012], [5.451, 2.881, 2.914], [10.187, 1.409, 2.823], [8.759, 0.315, 0.471], [5.269, 4.051, 0.707], [11.411, 2.039, 5.282], [11.543, 4.502, 7.984], [7.931, 10.922, 12.223], [4.432, 0.678, 4.003], [3.669, 3.36, 11.859], [2.69, 1.764, 4.603], [12.59, 10.234, 8.892], [11.457, 0.236, 10.88], [10.416, 11.181, 0.797], [0.525, 0.073, 11.368], [3.498, 2.561, 1.348], [2.036, 2.794, 9.416], [8.563, 5.282, 6.611], [0.183, 5.905, 10.342], [6.697, 5.556, 10.66], [7.663, 3.139, 6.567], [9.892, 6.906, 10.86], [2.486, 6.305, 10.542], [10.763, 3.594, 1.124], [7.276, 4.994, 0.644], [7.141, 3.177, 10.454]], "N": [[11.694, 8.84, 0.615], [10.604, 3.872, 2.094], [12.641, 6.374, 9.506], [0.176, 11.242, 0.82], [2.775, 12.077, 12.37], [8.924, 3.306, 4.293], [10.952, 10.501, 11.237], [9.954, 7.68, 11.527], [11.227, 6.507, 1.32], [8.201, 2.547, 1.643], [4.528, 10.808, 4.329]], "O": [[3.497, 5.604, 6.832], [1.744, 4.611, 5.084], [1.238, 4.597, 7.758], [2.012, 8.072, 7.318], [3.099, 5.19, 2.766], [3.057, 3.046, 6.712], [12.563, 6.582, 6.876]], "Si": [[9.158, 8.365, 5.541], [1.729, 10.741, 0.091], [10.395, 11.017, 3.36], [8.215, 7.764, 12.261], [5.535, 3.2, 4.369], [11.898, 7.958, 2.164], [5.982, 5.457, 4.698], [10.673, 11.947, 10.216], [7.174, 7.792, 8.386], [12.539, 11.753, 2.501], [7.759, 0.245, 5.167], [12.659, 5.455, 8.046], [4.267, 6.323, 3.185], [4.461, 0.388, 6.952], [3.081, 7.853, 4.371], [0.365, 8.114, 7.193], [3.144, 9.529, 1.537], [12.56, 8.168, 9.475], [2.355, 4.485, 6.592], [7.929, 6.18, 1.257], [5.817, 1.092, 12.468], [7.539, 9.847, 0.413], [8.562, 9.623, 8.84], [11.291, 0.902, 6.258], [0.013, 8.951, 5.076], [0.928, 7.386, 3.597], [1.493, 9.469, 10.757], [3.789, 2.107, 5.551], [7.11, 11.436, 8.844], [5.247, 8.412, 7.095], [9.42, 2.662, 2.803], [6.38, 11.849, 6.634], [4.857, 12.192, 3.333], [8.618, 0.325, 9.559], [6.55, 6.947, 2.984], [4.524, 11.875, 12.105], [4.861, 7.854, 11.757], [2.997, 7.707, 10.43], [8.228, 10.439, 2.565], [3.254, 8.612, 8.281], [5.151, 9.816, 0.281], [6.727, 7.051, 10.59], [10.032, 5.652, 2.162], [4.395, 6.632, 5.924], [4.91, 1.154, 9.119], [9.842, 12.041, 5.415], [9.832, 10.206, 6.94], [7.611, 0.963, 1.163], [7.597, 2.556, 5.209], [6.829, 1.712, 10.412], [0.387, 12.299, 6.572], [11.334, 7.375, 12.62], [3.047, 10.063, 3.846], [2.839, 10.706, 9.138], [10.109, 1.665, 8.207], [8.787, 6.66, 7.113], [2.322, 12.623, 7.894], [5.695, 10.018, 5.382], [0.953, 11.018, 4.487], [10.481, 9.1, 10.294], [11.706, 11.134, 8.09], [4.924, 11.659, 9.838], [4.441, 2.905, 0.266], [11.525, 10.491, 0.126], [2.65, 1.455, 9.625], [7.338, 8.897, 4.118], [7.111, 12.411, 2.992], [1.862, 0.626, 11.66], [10.792, 8.84, 3.997], [1.621, 5.152, 3.548]]}}, "structure_relaxed_by_dft": {"cubic_cell_side_angstrom": 12.775, "positions_angstrom": {"H": [[9.519, 2.959, 7.829], [2.035, 1.914, 12.723], [12.545, 4.297, 3.67], [9.634, 3.793, 4.9], [3.968, 12.072, 2.173], [12.638, 0.502, 2.53], [7.456, 3.283, 1.639], [11.469, 3.885, 2.521], [12.396, 6.749, 11.864], [2.669, 8.113, 1.115], [11.187, 2.02, 9.224], [10.151, 5.871, 3.627], [4.721, 6.827, 12.764], [9.98, 6.341, 7.94], [5.555, 2.348, 3.017], [10.159, 1.414, 2.82], [8.787, 0.302, 0.581], [5.694, 3.992, 0.755], [11.462, 2.076, 5.272], [11.652, 4.479, 8.049], [7.91, 10.98, 12.239], [4.292, 0.46, 4.168], [3.976, 3.603, 11.881], [2.704, 1.771, 4.643], [12.705, 10.292, 8.894], [11.531, 0.263, 10.93], [10.432, 11.167, 0.826], [0.544, 0.455, 11.599], [3.699, 2.766, 1.393], [2.116, 2.802, 9.348], [8.407, 5.37, 6.37], [0.138, 6.011, 10.415], [6.754, 5.59, 10.678], [7.683, 3.148, 6.64], [9.919, 6.926, 10.87], [2.489, 6.34, 10.55], [10.674, 3.612, 1.101], [7.318, 5.073, 0.649], [7.237, 3.142, 10.507]], "N": [[11.745, 8.849, 0.637], [10.535, 3.896, 2.073], [12.65, 6.453, 9.543], [0.201, 11.272, 0.812], [2.785, 12.148, 12.352], [8.944, 3.302, 4.34], [10.956, 10.527, 11.248], [9.986, 7.721, 11.522], [11.203, 6.545, 1.357], [8.138, 2.533, 1.713], [4.549, 10.6, 4.274]], "O": [[3.505, 5.628, 6.785], [1.473, 4.59, 5.383], [1.373, 4.647, 8.008], [2.084, 8.098, 7.225], [2.09, 4.753, 2.777], [3.105, 3.068, 6.746], [12.661, 6.548, 6.911]], "Si": [[9.238, 8.402, 5.583], [1.753, 10.8, 0.059], [10.42, 11.048, 3.349], [8.228, 7.804, 12.288], [5.57, 3.129, 4.296], [11.931, 7.961, 2.203], [5.243, 5.385, 3.847], [10.737, 11.994, 10.239], [7.219, 7.764, 8.334], [12.598, 11.784, 2.511], [7.774, 0.265, 5.206], [12.74, 5.466, 8.137], [3.439, 5.688, 2.219], [4.511, 0.413, 6.963], [3.262, 7.512, 3.86], [0.44, 8.094, 7.174], [3.13, 9.5, 1.428], [12.581, 8.233, 9.446], [2.362, 4.496, 6.73], [7.891, 6.274, 1.318], [5.849, 1.079, 12.479], [7.541, 9.893, 0.434], [8.592, 9.611, 8.806], [11.353, 0.93, 6.23], [0.028, 9.051, 5.137], [0.917, 7.442, 3.723], [1.532, 9.524, 10.717], [3.816, 2.136, 5.569], [7.143, 11.419, 8.84], [5.304, 8.235, 6.96], [9.394, 2.68, 2.828], [6.377, 11.803, 6.617], [4.815, 12.08, 3.4], [8.673, 0.313, 9.53], [6.344, 7.204, 2.811], [4.539, 11.895, 12.113], [4.897, 7.88, 11.703], [3.019, 7.727, 10.391], [8.233, 10.445, 2.613], [3.347, 8.562, 8.2], [5.164, 9.815, 0.256], [6.78, 7.082, 10.568], [9.979, 5.682, 2.169], [4.374, 6.51, 5.687], [4.974, 1.16, 9.128], [9.872, 12.066, 5.428], [9.906, 10.237, 6.954], [7.599, 0.938, 1.228], [7.606, 2.598, 5.265], [6.898, 1.687, 10.432], [0.462, 12.335, 6.557], [11.351, 7.39, 12.651], [3.088, 9.811, 3.758], [2.936, 10.672, 9.091], [10.171, 1.667, 8.182], [8.819, 6.626, 7.048], [2.388, 12.615, 7.911], [5.763, 9.93, 5.364], [1.077, 11.011, 4.476], [10.497, 9.13, 10.298], [11.775, 11.175, 8.109], [4.978, 11.671, 9.85], [4.657, 3.037, 0.298], [11.549, 10.493, 0.143], [2.714, 1.474, 9.629], [7.413, 8.823, 4.14], [7.066, 12.397, 3.059], [1.979, 0.801, 11.737], [10.84, 8.869, 4.029], [0.997, 5.114, 3.923]]}}, "notes_on_the_results": {"known_limit": "A later test found that the cells of amorphous Si₅₅H₃₁N₈O₆ at 1.809 g/cm³ (a packing of 80) have partly unmixed. On average, Si is 80% of the atoms in a cell's richer half and 33% in the other, where a random mix would give about 62% and 48%. The means over the cells may therefore depend on their size, and needn't be a uniform film's. "}, "run_times": ["melt and quenches on learned NEPs in LAMMPS, and an anneal on PET-MAD-S 1.6, 6 runs (127 to 129 atoms): 2,988 to 9,094 s each on 4 vCPUs (AMD EPYC, Intel Xeon).", "r²SCAN+rVV10 relaxation in VASP, 6 runs (127 to 129 atoms): 603 to 2,187 s each on 16 vCPUs (AMD EPYC, Intel Xeon).", "r²SCAN response to a field in VASP, 4 runs (127 to 129 atoms): 984 to 2,276 s each on 16 vCPUs (AMD EPYC, Intel Xeon).", "r²SCAN+rVV10 force constants in VASP, 4 runs (127 to 129 atoms): 776 to 1,518 s each on 16 vCPUs (AMD EPYC, Intel Xeon).", "r²SCAN+rVV10 elastic constants in VASP, 6 runs (127 to 129 atoms): 1,340 to 2,786 s each on 16 vCPUs (AMD EPYC).", "HSE06 levels in VASP, 4 runs (127 to 129 atoms): 129 to 153 s each on 16 vCPUs (AMD EPYC, Intel Xeon).", "r²SCAN optical spectrum in VASP, 4 runs (127 to 129 atoms): 608 to 882 s each on 16 vCPUs (Intel Xeon).", "r²SCAN response to a field in VASP (again, by damped steps, as the Born charges had missed their sum rule), 2 runs (127 to 129 atoms): 3,590 to 7,255 s each on 16 vCPUs (AMD EPYC, Intel Xeon)."]}